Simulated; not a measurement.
{"film": "Mo", "face": "Mo(110)", "precursor": "Mo(PhEt)2", "co_reactants": ["CH3CH(CH3)OH"], "abbreviations": {"PhEt": "ethylbenzene, C8H10"}, "about": "A calculated cycle of thermal atomic layer deposition (ALD), in growth on one face of the film itself, so it says nothing of nucleation on another material. Its values are calculated, and use a measurement only where they say so. The precursor and the process may never have been tried, and volatility wasn't calculated. * marks an adsorbed species, (g) a gas and (s) a solid. Formulas show which atoms are joined, and no multiple bonds.", "caveat": "In rev-vdW-DF2's tests of this slab with Cl, CO and an adatom, a finer k-mesh than the energies' moved an energy of adsorption by up to 0.03 eV (1.5%), a wider cell (where the site was the same) by 0.02 eV (0.8%), and more held layers by 0.02 eV (0.9%), where the percentages are of those energies' mean size. ", "series": ["Thermal ALD on Mo(110) with CH3CH(CH3)OH, in which the metal's precursor changes", "Thermal ALD on Mo(110) from Mo(PhEt)2, in which the co-reactant changes", "Thermal ALD from Mo(PhEt)2 and CH3CH(CH3)OH, in which the film or its face changes"], "conditions": "Mo(PhEt)2 at 10 Pa for 2 s, then CH3CH(CH3)OH at 100 Pa for 10 s, each followed by 5 s in vacuum.", "method": {"slab": "The slab was cut from the crystal at rev-vdW-DF2's lattice (a = 3.149 Å), and is 6.7 Å thick, with its lowest 50% of atoms held.", "dft": "Plane-wave PAW DFT in our DFT code. Each adsorbed fragment and each step was calculated alone on a slab about 11 to 14 Å wide. Learned potentials proposed poses and paths, and rev-vdW-DF2 gave the structures and the adsorbates' harmonic vibrations. r²SCAN+rVV10, optB88-vdW and RPBE are single points on those. optB88-vdW is close kin to rev-vdW-DF2, so their agreement shows little. RPBE has no dispersion, and can leave a molecule unbound on those structures, which acts as a false barrier to its landing, so its kinetics means little for bulky precursors.", "network": "The steps were listed by rule: the loss of each ligand, the scissions of small fragments, chosen transfers of H and of ligands, and the ways to volatile products. A step outside that list may be faster. A metal complex or silane that any of our cycles doses is taken only in the pose in which it lands, even where a step makes it on the face. Some have a form that is lower by 0.2 to about 2 eV, so such a step can be far too slow. A larger ligand breaks down only by the one or two routes that a rough search with the learned potential PET-MAD found easiest, and takes H in one order. That choice matters: for one Ru precursor, adding other cycles' carbon fragments cut the growth 7 to 600 times, and the precursor's own deposition thousands of times.", "rates": "Harmonic transition-state theory, on the adsorbates' own modes less a saddle's lowest, with those under 50 cm⁻¹ raised to that, and ideal gases with their full entropy. There's no tunnelling, and equivalent paths count once. Diffusion and a molecule's landing in its adsorbed state are assumed to have no barrier. An atom joins or leaves a solid, with no barrier, as a bare adatom. On a flat face a lone one usually lies well above the solid, so the last ligand may leave more easily at a real step or island. A metal atom can also do so with one of the face's O, as at a kink, and in a further run with one halogen. Either can give etching, which may or may not be real. Where DFT's layers of a compound film's own elements, or of Al or Zn, gather into islands, atoms also pass straight between those and the solids, which can speed etching as well as growth, though a step's values are a lone adatom's. Other atoms first have to leave theirs.", "simulation": "Our own mean-field rate equations, with 15 sites a nm² and nothing fitted to measurements, ran from the clean face for up to 100 cycles. Residues can go on building up for thousands, so even a growth that isn't marked as still changing may later fall, or stop. By-products never return, one with a metal, Si or B but no C or H leaves no faster than its vapour pressure in that functional allows (where it isn't also a reactant, and the calculated solids and 100 Pa of O2 can make it up; RPBE's is often many powers of ten above the others', and can give false etching), and the face keeps its structure. In a cycle, residues stay on top and block the face, and a solid that their chemical potentials favour is only noted. The precursor was also run by itself, on the steps that all its cycles on this face share, and once more with its metal's carbides, nitrides, oxides and phosphides free to grow and one atomic layer of the film within reach. Any carbon of its own can also become graphite, with no barrier, in a third such run, and in no other. In those three its own O, and its N except on a nitride, are crowded as its other fragments are. No other solid has a surface of its own, so the model can miss the growth of an oxide that ends a real window. The cycles ended sooner only where they repeated exactly, or were very slow to integrate. Any others are marked as still changing if their deposit varied by over 5% plus 0.005 atoms a nm² in the last 30, unless they swing. A swing's mean can depend on the time steps. Bare foreign adatoms that are under 1e-20 a site name no solid, unless the face also holds islands of them, or bare carbon chains.", "crowding": "A fragment's binding weakens as in DFT's layers of it, or of one with the same two or more atoms other than H, and steeply beyond the densest, which a small cell can make too sharp for a large ligand. Any other, and NH3, is raised by the layer's spreading pressure times its van der Waals footprint, and if it's volatile by at most its binding. Any attraction in DFT's layers is left out, unless single atoms gather into islands. A gas with a calculated vapour pressure counts as volatile above 1e-4 Pa, a sharp switch that can itself start or stop the growth. Only this cycle's own layers lend their curves, so another cycle on this face may crowd the same fragment differently. A molecule that may lie on top of the layer takes almost no room, so one that evaporates slowly can pile up past a layer. A metal complex's saddle is raised as its reactants are, and any other by the mean of its two sides. There are no hydrogen bonds between unlike species, so NH3 and H2O are hindered too much. In 5678 of our rev-vdW-DF2 calculations of a fragment or a saddle in a layer of another, made after this rule was chosen, the mean rise was 0.52 eV, and 0.80 eV by this rule, whose mean error was 0.50 eV (77% of the rises' mean size). 40% of those layers were of O, CO, Cl or F, and 75% on pure metals. A full layer can jam, since a step's products need their whole size in it, which can give a false lack of growth. Growth can be very sensitive to those sizes: making one residue 7% smaller cut one cycle's a hundredfold, and giving fragments that differ only in H their own sizes, in place of one, moved some onsets by over 200 K, in several functionals alike. The model also assumes that H crowds only H, that bare metal atoms crowd only each other, that a co-reactant's own O, N, halogen, Si, B, Al or Zn species crowd only each other (but for O beside a halide or oxide precursor), and that all the rest crowd each other. In DFT's layers those groups do crowd each other. The assumption stands in for a real layer's defects and for reactions on top of it, so the groups' amounts can add up to more than a real face holds. One further run has a single group. Where a layer was calculated in two cells, and its lone fragment binds more strongly in the wider one than in the narrower, that gain is left out, as is any smaller repulsion."}, "checks_against_measurements": ["This model missed our pass mark against published processes (70% of each outcome right, and temperatures within 50 K, better than guessing their median and 75% in order). So did an earlier version, whose cases guided its changes. It ran at its own doses, on flat faces, and is fitted to no case, but wasn't built blind to any. Growth counted, self-limited or not, at any temperature that the paper tried, unless one foreign solid stayed favoured. The figures are rev-vdW-DF2's. Its new cases are too few for a pass. Of 6 processes that grew the metal, it grew it in 3, but all of those are just old cases with one more dose. In 6 that grew an oxide or a nitride, it grew no metal, but nothing else either. For 7 precursors, its temperatures of decomposition were a mean 219 K from the published ones (42% of the absolute temperature; +162 K with its sign), or 120 K (23%; +40 K) if their carbon can become graphite, against 85 K for guessing their median. Many of the published ones are only upper bounds, and one is disputed. On the old cases, which are no test of the changes, it grew the metal in 19 of the 24 that did (RPBE in 4, and rev-vdW-DF2 in 2 if every adsorbate crowds every other), and wrongly in 3 of the 11 that didn't. It was off by 78 K (16%; +58 K) in 18 lowest reported temperatures of growth, against 47 K for guessing, and by 267 K (50%; +255 K) in 8 of decomposition, or 126 K (24%; +37 K) with graphite, against 86 K. Temperatures outside 50 to 650 °C count as those ends, and without graphite 9 of the 15 precursors didn't decompose below 650 °C. Most of the processes that grew the metal burn the ligands of Ru, Rh or Ir, and none confirms the model's growth from a chloride, or of a silicide or an aluminide.", "Against the tabulated enthalpies of 26 whole reactions of 12 precursors (halides, carbonyls and RuO₄), for each molecule of precursor, the mean absolute error was 1.57 eV (47% of the mean size) in rev-vdW-DF2, 1.59 (47%) in r²SCAN+rVV10, 1.94 (57%) in optB88-vdW and 1.76 (52%) in RPBE. Every one was too far uphill in every method, so the methods' spread doesn't show this error. VASP repeated three of them in all but RPBE, and was a further 0.05 to 0.36 eV uphill (2% to 13% of the error). In rev-vdW-DF2, 93 differences between them of over 0.3 eV (5.1 on average) were 15% off, and 95% had the right sign. So rev-vdW-DF2 missed our pass mark (0.5 eV and 15%). For 3 that burn two precursors' ligands, the mean absolute error was 5.53 eV (8.9% of the mean size) in rev-vdW-DF2, 4.46 (7.1%) in r²SCAN+rVV10, 5.67 (9.1%) in optB88-vdW and 4.88 (7.8%) in RPBE. So rev-vdW-DF2 missed our pass mark (the same).", "Against 15 barriers of small molecules on Ru, Rh, Ir and NiAl, derived from measurements (three are those of functionals that match molecular beams, one of them RPBE), the mean absolute error was 0.41 eV (46% of the mean size) in rev-vdW-DF2, 0.50 (55%) in r²SCAN+rVV10, 0.35 (39%) in optB88-vdW and 0.16 (18%) in RPBE. On average rev-vdW-DF2 put the 7 from the gas 0.56 eV (77%) too low, the 5 splittings on the surface 0.29 eV (31%) too low and the 3 recombinations 0.28 eV (22%) too high. In rev-vdW-DF2, 29 differences between them of over 0.2 eV (0.87 on average) were 58% off, and 86% had the right sign. So rev-vdW-DF2 missed our pass mark (0.2 eV and 25%, with differences under 50% off and 85% right in sign). RPBE met it. Trends between faces are barely tested. No measured case had a halogen, a precursor or a large ligand, or was on Mo or a silicide.", "Against 9 binding energies of H, O and small molecules on Ru, Rh and Ir, derived from measurements, the mean absolute error was 0.33 eV (29% of the mean size) in rev-vdW-DF2, 0.49 (43%) in r²SCAN+rVV10, 0.33 (29%) in optB88-vdW and 0.29 (25%) in RPBE. In rev-vdW-DF2, all of them were too strong. RPBE's error is mostly that of NH₃ and two alkanes, which it binds too weakly or not at all. In rev-vdW-DF2, 7 differences between them of over 0.2 eV (0.61 on average) were 25% off, and 100% had the right sign. So rev-vdW-DF2 missed our pass mark (0.2 eV and 25%, with differences under 50% off and 85% right in sign). Trends between faces are barely tested. No measured case had a halogen, a precursor or a large ligand, or was on Mo or a compound."], "this_network": {"fragments": 76, "steps": {"with a saddle": 99, "with no saddle on their lowest proposed path": 2, "with an estimated top": 3}, "layers": 11}, "how_steps_are_given": "Each functional's list is the reaction energy and the barrier (electronic, in eV), and log10 of the rate constant per second at 200, 300 and 400 °C. All are for the bare face, and count from reactants that lie apart, so crowding changes them. A rate is the constant times each reactant's coverage, and a landing's is for one site at its dose's pressure. The bonds and the prefactor are rev-vdW-DF2's, and the prefactor goes with the electronic barrier at 300 °C. The lists of fastest steps rank only scissions, chosen transfers and desorption, and not additions or most other reverse steps, which may be faster.", "cycle": {"simulation": "rev-vdW-DF2's at 400 °C", "outcome": "no growth of Mo, with solid C favoured", "route": "A closed route for one unit of film, which doesn't run at any useful rate. It's pieced together from the commonest steps in any of that simulation's cycles, with a preference for taking up a co-reactant and for ordinary by-products.", "net": {"reaction": "Mo(PhEt)2(g) + 22 CH3CH(CH3)OH(g) → Mo(s) + 22 CH3C(CH3)O(g) + 16 CH4(g)", "electronic energy, and free energy at 200, 300 and 400 °C with each gas at 1 bar, in eV": {"rev-vdW-DF2": [-0.19, -14.8, -17.38, -19.95], "r²SCAN+rVV10": [0.36, -14.25, -16.83, -19.4], "optB88-vdW": [-1.06, -15.67, -18.25, -20.82], "RPBE": [-5.85, -20.45, -23.04, -25.61]}, "agreement": "The functionals agree on the sign at 300 °C, where they differ by up to 6.21 eV, or 33% of its mean size.", "by_other_methods": {"about": "Enthalpy at 298 K, partly from measurement. The gases and the solid's free atoms are in each method, in Gaussians, with rev-vdW-DF2's vibrations. The atoms condense by their elements' measured enthalpies of sublimation (CRC Handbook, 2000), and a compound forms from its elements in rev-vdW-DF2. It has no spin–orbit coupling, whose lowering of a heavy atom would put deposition further downhill. No rate or simulation uses it. Against the tabulated enthalpies of 12 reductions of gaseous halides and oxides by H₂, the mean absolute error was 0.46 eV (20% of the mean size) in ωB97M-V, 0.55 (23%) in ωB97M(2) and 0.35 (15%) in CCSD(T). So ωB97M-V missed our pass mark (0.5 eV and 15%). On the 26 reactions by which the slabs' methods were checked, the mean absolute error was 0.72 eV (21% of the mean size) in ωB97M-V, 0.85 (25%) in ωB97M(2) and 0.32 (9.4%) in CCSD(T). On the 3 that burn ligands, the mean absolute error was 1.68 eV (2.7% of the mean size) in ωB97M-V, 1.68 (2.7%) in ωB97M(2) and 0.32 (2.1%) in CCSD(T) (on the 1 that gave a value). No scored case had Rh or Ir.", "enthalpy_at_25_°C_eV": {"CCSD(T)": -1.07, "ωB97M-V": -2.16, "ωB97M(2)": -1.3}}}, "doses": [{"dose": "Mo(PhEt)2", "sum": "Mo(PhEt)2(g) + 44 H* → Mo(s) + 16 CH4(g)", "steps": [{"step": "Mo(PhEt)2(g) → Mo(PhEt)2*", "rev-vdW-DF2": [-2.2, 0.0, 3.7, 3.6, 3.6], "r²SCAN+rVV10": [-2.51, 0.0, 3.7, 3.6, 3.6], "optB88-vdW": [-2.11, 0.0, 3.7, 3.6, 3.6], "RPBE": [0.21, 0.21, -3.6, -3.2, -2.9]}, {"step": "Mo(PhEt)2* → Mo(cyclo[C(CHCH3)CHCHCHCHCH])(PhEt)* + H*", "rev-vdW-DF2": [-3.53, 0.38, 10.5, 11.1, 11.5], "r²SCAN+rVV10": [-3.86, 0.4, 10.4, 10.9, 11.4], "optB88-vdW": [-3.21, 0.44, 9.9, 10.5, 11.0], "RPBE": [-2.18, 0.46, 9.7, 10.4, 10.9], "bonds_at_the_saddle": "C–H 1.47 Å", "log10_prefactor": 14.4}, {"step": "Mo(cyclo[C(CHCH3)CHCHCHCHCH])(PhEt)* → Mo(PhEt)* + cyclo[C(CHCH3)CHCHCHCHCH]*", "rev-vdW-DF2": [-0.51, 0.75, 4.5, 6.1, 7.2], "r²SCAN+rVV10": [-0.55, 0.85, 3.5, 5.2, 6.5], "optB88-vdW": [-0.59, 0.53, 6.9, 8.1, 8.9], "RPBE": [-0.69, 0.08, 11.6, 12.0, 12.2], "bonds_at_the_saddle": "Mo–C 2.95 Å", "log10_prefactor": 12.7}, {"step": "Mo(PhEt)* → Mo(cyclo[C(CHCH3)CHCHCHCHCH])* + H*", "rev-vdW-DF2": [-0.53, 0.46, 9.0, 9.6, 10.1], "r²SCAN+rVV10": [-0.67, 0.41, 9.6, 10.1, 10.5], "optB88-vdW": [-0.4, 0.55, 8.1, 8.9, 9.4], "RPBE": [-0.12, 0.72, 6.2, 7.3, 8.1], "bonds_at_the_saddle": "C–H 1.44 Å", "log10_prefactor": 13.7}, {"step": "Mo(cyclo[C(CHCH3)CHCHCHCHCH])* → Mo* + cyclo[C(CHCH3)CHCHCHCHCH]*", "rev-vdW-DF2": [-0.16, 0.58, 7.0, 8.1, 8.9], "r²SCAN+rVV10": [-0.16, 0.63, 6.5, 7.7, 8.5], "optB88-vdW": [-0.22, 0.49, 8.0, 8.9, 9.6], "RPBE": [-0.3, 0.49, 8.0, 8.9, 9.6], "bonds_at_the_saddle": "Mo–C 2.98 Å", "log10_prefactor": 13.2}, {"step": "cyclo[C(CHCH3)CHCHCHCHCH]* → cyclo[C(CHCH2)CHCHCHCHCH]* + H*", "times": "2", "rev-vdW-DF2": [-0.69, 0.33, 10.6, 11.0, 11.3], "r²SCAN+rVV10": [-0.75, 0.36, 10.3, 10.8, 11.1], "optB88-vdW": [-0.66, 0.39, 9.9, 10.5, 10.8], "RPBE": [-0.6, 0.41, 9.8, 10.3, 10.7], "bonds_at_the_saddle": "C–H 1.52 Å", "log10_prefactor": 13.9}, {"step": "cyclo[C(CHCH2)CHCHCHCHCH]* → cyclo[C(CHCH)CHCHCHCHCH]* + H*", "times": "2", "rev-vdW-DF2": [-0.29, 0.62, 7.9, 8.8, 9.5], "r²SCAN+rVV10": [-0.33, 0.67, 7.3, 8.4, 9.1], "optB88-vdW": [-0.23, 0.65, 7.5, 8.5, 9.3], "RPBE": [-0.22, 0.66, 7.4, 8.5, 9.2], "bonds_at_the_saddle": "C–H 1.67 Å", "log10_prefactor": 14.3}, {"step": "cyclo[C(CHCH)CHCHCHCHCH]* → cyclo[C(CCH)CHCHCHCHCH]* + H*", "times": "2", "rev-vdW-DF2": [-0.64, 0.48, 9.3, 10.0, 10.5], "r²SCAN+rVV10": [-0.74, 0.46, 9.4, 10.1, 10.6], "optB88-vdW": [-0.57, 0.56, 8.5, 9.3, 9.9], "RPBE": [-0.62, 0.51, 8.9, 9.7, 10.2], "bonds_at_the_saddle": "C–H 1.48 Å", "log10_prefactor": 14.2}, {"step": "cyclo[C(CCH)CHCHCHCHCH]* → cyclo[C(CCH)CCHCHCHCH]* + H*", "times": "2", "rev-vdW-DF2": [0.17, 1.01, 3.8, 5.4, 6.6], "r²SCAN+rVV10": [0.15, 1.07, 3.1, 4.9, 6.1], "optB88-vdW": [0.18, 1.07, 3.1, 4.9, 6.1], "RPBE": [0.2, 1.06, 3.2, 4.9, 6.2], "bonds_at_the_saddle": "C–H 1.57 Å", "log10_prefactor": 14.3}, {"step": "cyclo[C(CCH)CCHCHCHCH]* → cyclo[C(C)CCHCHCHCH]* + CH*", "times": "2", "rev-vdW-DF2": [-0.04, 1.12, 1.8, 3.8, 5.2], "r²SCAN+rVV10": [-0.11, 1.16, 1.3, 3.4, 4.8], "optB88-vdW": [-0.08, 1.12, 1.8, 3.8, 5.2], "RPBE": [-0.06, 1.15, 1.5, 3.5, 5.0], "bonds_at_the_saddle": "C–C 2.04 Å", "log10_prefactor": 13.6}, {"step": "cyclo[C(C)CCHCHCHCH]* → CCHCHCHCHCC*", "times": "2", "rev-vdW-DF2": [-0.69, 0.92, 3.9, 5.6, 6.7], "r²SCAN+rVV10": [-0.86, 0.89, 4.2, 5.8, 6.9], "optB88-vdW": [-0.68, 0.97, 3.3, 5.1, 6.3], "RPBE": [-0.73, 0.92, 3.9, 5.5, 6.7], "bonds_at_the_saddle": "C–C 1.89 Å", "log10_prefactor": 13.6}, {"step": "CCHCHCHCHCC* → CCHCHCCHCC* + H*", "times": "2", "rev-vdW-DF2": [-0.28, 0.6, 8.3, 9.2, 9.9], "r²SCAN+rVV10": [-0.36, 0.61, 8.2, 9.1, 9.8], "optB88-vdW": [-0.27, 0.66, 7.6, 8.6, 9.4], "RPBE": [-0.26, 0.65, 7.7, 8.8, 9.5], "bonds_at_the_saddle": "C–H 1.61 Å", "log10_prefactor": 14.4}, {"step": "CCHCHCCHCC* → CHCCHCC* + CHC*", "times": "2", "rev-vdW-DF2": [-0.62, 0.95, 4.0, 5.6, 6.7], "r²SCAN+rVV10": [-0.67, 0.96, 3.9, 5.5, 6.6], "optB88-vdW": [-0.53, 1.09, 2.5, 4.4, 5.7], "RPBE": [-0.6, 1.09, 2.5, 4.3, 5.6], "bonds_at_the_saddle": "C–C 1.80 Å", "log10_prefactor": 13.9}, {"step": "CHCCHCC* → CHCCH* + C2*", "times": "2", "rev-vdW-DF2": [-0.47, 0.92, 3.7, 5.3, 6.5], "r²SCAN+rVV10": [-0.61, 0.87, 4.2, 5.7, 6.8], "optB88-vdW": [-0.46, 0.97, 3.2, 4.9, 6.1], "RPBE": [-0.43, 1.02, 2.7, 4.5, 5.7], "bonds_at_the_saddle": "C–C 2.06 Å", "log10_prefactor": 13.4}, {"step": "CHCCH* → CHC* + CH*", "times": "2", "rev-vdW-DF2": [-0.78, 0.51, 7.9, 8.9, 9.5], "r²SCAN+rVV10": [-0.92, 0.51, 8.0, 8.9, 9.6], "optB88-vdW": [-0.83, 0.51, 8.0, 9.0, 9.6], "RPBE": [-0.83, 0.5, 8.1, 9.0, 9.6], "bonds_at_the_saddle": "C–C 1.96 Å", "log10_prefactor": 13.4}, {"step": "CHC* → C2* + H*", "times": "4", "rev-vdW-DF2": [-0.15, 1.0, 3.8, 5.5, 6.6], "r²SCAN+rVV10": [-0.21, 1.02, 3.6, 5.3, 6.5], "optB88-vdW": [-0.14, 1.05, 3.3, 5.1, 6.3], "RPBE": [-0.1, 1.05, 3.3, 5.0, 6.3], "bonds_at_the_saddle": "C–H 1.39 Å", "log10_prefactor": 14.3}, {"step": "C2* → 2 C*", "times": "6", "rev-vdW-DF2": [0.13, 1.78, -5.2, -2.0, 0.3], "r²SCAN+rVV10": [0.1, 1.82, -5.6, -2.3, 0.1], "optB88-vdW": [0.21, 1.78, -5.1, -1.9, 0.4], "RPBE": [0.35, 1.74, -4.7, -1.5, 0.7], "bonds_at_the_saddle": "C–C 2.06 Å", "log10_prefactor": 13.7}, {"step": "C* + H* → CH*", "times": "12", "rev-vdW-DF2": [0.01, 1.12, 1.5, 3.6, 5.0], "r²SCAN+rVV10": [0.03, 1.21, 0.5, 2.7, 4.3], "optB88-vdW": [-0.04, 1.13, 1.4, 3.5, 4.9], "RPBE": [-0.16, 1.9, 3.9, 5.3], "bonds_at_the_saddle": "C–H 1.53 Å", "log10_prefactor": 13.4}, {"step": "CH* + H* → CH2*", "times": "16", "rev-vdW-DF2": [0.77, 0.94, 3.1, 4.8, 6.1], "r²SCAN+rVV10": [0.85, 1.01, 2.4, 4.3, 5.6], "optB88-vdW": [0.77, 0.97, 2.8, 4.6, 5.9], "RPBE": [0.75, 0.93, 3.2, 4.9, 6.2], "bonds_at_the_saddle": "C–H 1.51 Å", "log10_prefactor": 13.1}, {"step": "CH2* + H* → CH3*", "times": "16", "rev-vdW-DF2": [0.24, 0.89, 3.0, 4.7, 5.9], "r²SCAN+rVV10": [0.32, 1.0, 1.8, 3.7, 5.0], "optB88-vdW": [0.21, 0.9, 2.9, 4.6, 5.8], "RPBE": [0.2, 0.89, 3.0, 4.7, 5.9], "bonds_at_the_saddle": "C–H 1.59 Å", "log10_prefactor": 12.5}, {"step": "CH3* + H* → CH4*", "times": "16", "rev-vdW-DF2": [0.81, 1.49, -2.4, 0.4, 2.4], "r²SCAN+rVV10": [0.96, 1.61, -3.6, -0.6, 1.6], "optB88-vdW": [0.68, 1.48, -2.3, 0.5, 2.5], "RPBE": [0.33, 1.39, -1.3, 1.3, 3.2], "bonds_at_the_saddle": "C–H 1.37 Å", "log10_prefactor": 13.6}, {"step": "CH4* → CH4(g)", "times": "16", "rev-vdW-DF2": [0.12, 0.12, 11.2, 11.2, 11.2], "r²SCAN+rVV10": [0.16, 0.16, 10.8, 10.9, 10.9], "optB88-vdW": [0.16, 0.16, 10.8, 10.9, 11.0], "RPBE": [-0.08, 0.0, 13.0, 13.0, 12.7], "log10_prefactor": 12.3}, {"step": "Mo* → Mo(s)", "reaction_energy_eV": {"rev-vdW-DF2": -1.12, "r²SCAN+rVV10": -1.18, "optB88-vdW": -1.03, "RPBE": -0.99}}]}, {"dose": "CH3CH(CH3)OH", "sum": "22 CH3CH(CH3)OH(g) → 22 CH3C(CH3)O(g) + 44 H*", "steps": [{"step": "CH3CH(CH3)OH(g) → CH3CH(CH3)OH*", "times": "22", "rev-vdW-DF2": [-1.03, 0.0, 5.0, 5.0, 4.9], "r²SCAN+rVV10": [-1.19, 0.0, 5.0, 5.0, 4.9], "optB88-vdW": [0.0, 5.0, 5.0, 4.9], "RPBE": [-0.13, 0.0, 2.0, 1.9, 1.9]}, {"step": "CH3CH(CH3)OH* → CH3CH(CH3)O* + H*", "times": "22", "rev-vdW-DF2": [-1.58, 0.28, 11.7, 12.0, 12.1], "r²SCAN+rVV10": [-1.7, 0.29, 11.6, 11.9, 12.1], "optB88-vdW": [-1.6, 0.3, 11.5, 11.8, 12.0], "RPBE": [-1.34, 0.37, 10.8, 11.2, 11.5], "bonds_at_the_saddle": "O–H 1.18 Å", "log10_prefactor": 14.4}, {"step": "CH3CH(CH3)O* → CH3C(CH3)O* + H*", "times": "22", "rev-vdW-DF2": [0.02, 0.81, 5.9, 7.1, 8.0], "r²SCAN+rVV10": [-0.02, 0.83, 5.6, 6.9, 7.8], "optB88-vdW": [0.09, 0.9, 4.9, 6.2, 7.3], "RPBE": [0.21, 0.97, 4.2, 5.7, 6.8], "bonds_at_the_saddle": "C–H 1.57 Å", "log10_prefactor": 14.2}, {"step": "CH3C(CH3)O* → CH3C(CH3)O(g)", "times": "22", "rev-vdW-DF2": [1.91, 1.91, -1.8, 1.7, 4.1], "r²SCAN+rVV10": [2.15, 2.15, -4.3, -0.3, 2.4], "optB88-vdW": [1.95, 1.95, -2.1, 1.4, 3.9], "RPBE": [0.7, 0.7, 11.2, 12.4, 13.1], "log10_prefactor": 18.6}]}]}, "competing_reactions": {"fastest_steps_of_each_reactant_and_ligand": {"Mo(PhEt)2*": [{"step": "Mo(PhEt)2* → Mo(cyclo[C(CHCH3)CHCHCHCHCH])(PhEt)* + H*", "values": "as above"}, {"step": "Mo(PhEt)2* → Mo(PhEt)* + PhEt*", "note": "Its top isn't a converged saddle, but is held where a learned potential's was.", "rev-vdW-DF2": [-3.34, 1.6, 3.4, 4.7], "r²SCAN+rVV10": [-3.56, 1.04, 2.1, 3.8, 5.1], "optB88-vdW": [-3.21, 1.09, 1.4, 3.3, 4.6], "RPBE": [-2.56, 1.12, 1.1, 3.1, 4.4], "log10_prefactor": 12.9}, {"step": "Mo(PhEt)2* → Mo(PhEt)2(g)", "rev-vdW-DF2": [2.2, 2.2, -5.5, -1.3, 1.5], "r²SCAN+rVV10": [2.51, 2.51, -8.9, -4.1, -0.8], "optB88-vdW": [2.11, 2.11, -4.5, -0.5, 2.2], "RPBE": [-0.21, 0.0, 13.0, 13.1, 13.1], "log10_prefactor": 18.0}], "CH3CH(CH3)OH*": [{"step": "CH3CH(CH3)OH* → CH3CH(CH3)O* + H*", "values": "as above"}, {"step": "CH3CH(CH3)OH* → CH3CH(CH3)OH(g)", "rev-vdW-DF2": [1.03, 1.03, 6.5, 8.3, 9.5], "r²SCAN+rVV10": [1.19, 1.19, 4.8, 6.8, 8.2], "optB88-vdW": [5.9, 7.8, 9.1], "RPBE": [0.13, 0.13, 13.0, 13.1, 13.1], "log10_prefactor": 17.3}, {"step": "CH3CH(CH3)OH* → CH3CH(CH2)OH* + H*", "rev-vdW-DF2": [-0.52, 0.69, 6.6, 7.6, 8.3], "r²SCAN+rVV10": [-0.64, 0.69, 6.6, 7.6, 8.3], "optB88-vdW": [-0.44, 0.77, 5.8, 6.9, 7.7], "RPBE": [-0.16, 0.97, 3.6, 5.1, 6.2], "bonds_at_the_saddle": "C–H 1.54 Å", "log10_prefactor": 13.7}], "PhEt*": [{"step": "PhEt* → cyclo[C(CHCH3)CHCHCHCHCH]* + H*", "rev-vdW-DF2": [-0.7, 0.19, 11.7, 11.8, 12.0], "r²SCAN+rVV10": [-0.85, 0.17, 11.9, 12.0, 12.1], "optB88-vdW": [-0.59, 0.24, 11.2, 11.4, 11.6], "RPBE": [-0.3, 0.37, 9.7, 10.3, 10.6], "bonds_at_the_saddle": "C–H 1.47 Å", "log10_prefactor": 13.5}, {"step": "PhEt* → PhEt(g)", "rev-vdW-DF2": [2.65, 2.65, -10.4, -5.4, -2.0], "r²SCAN+rVV10": [2.95, 2.95, -13.6, -8.0, -4.2], "optB88-vdW": [2.48, 2.48, -8.6, -3.9, -0.7], "RPBE": [0.8, 0.8, 9.3, 10.8, 11.9], "log10_prefactor": 17.9}]}, "the_precursor_alone": {"about": "One dose and purge of the precursor on the clean face at 400 °C, in rev-vdW-DF2's simulation.", "gases_given_off_less_taken_up_per_nm2": {"H2(g)": 9.1, "Mo(PhEt)2(g)": -0.94, "cyclo[C(CCH)CHCHCHCHCH](g)": 0.095}, "left_on_each_nm2": {"C2*": 6.7, "C*": 0.86}, "one_of_its_routes": "Mo(PhEt)2(g) → Mo(s) + 10 H2(g) + 8 C2*", "steps": [{"step": "Mo(PhEt)2(g) → Mo(PhEt)2*", "values": "as above"}, {"step": "Mo(PhEt)2* → Mo(cyclo[C(CHCH3)CHCHCHCHCH])(PhEt)* + H*", "values": "as above"}, {"step": "Mo(cyclo[C(CHCH3)CHCHCHCHCH])(PhEt)* → Mo(PhEt)* + cyclo[C(CHCH3)CHCHCHCHCH]*", "values": "as above"}, {"step": "Mo(PhEt)* → Mo(cyclo[C(CHCH3)CHCHCHCHCH])* + H*", "values": "as above"}, {"step": "Mo(cyclo[C(CHCH3)CHCHCHCHCH])* → Mo* + cyclo[C(CHCH3)CHCHCHCHCH]*", "values": "as above"}, {"step": "cyclo[C(CHCH3)CHCHCHCHCH]* → cyclo[C(CHCH2)CHCHCHCHCH]* + H*", "times": "2", "values": "as above"}, {"step": "cyclo[C(CHCH2)CHCHCHCHCH]* → cyclo[C(CHCH)CHCHCHCHCH]* + H*", "times": "2", "values": "as above"}, {"step": "cyclo[C(CHCH)CHCHCHCHCH]* → cyclo[C(CCH)CHCHCHCHCH]* + H*", "times": "2", "values": "as above"}, {"step": "cyclo[C(CCH)CHCHCHCHCH]* → cyclo[C(CCH)CCHCHCHCH]* + H*", "times": "2", "values": "as above"}, {"step": "cyclo[C(CCH)CCHCHCHCH]* → cyclo[C(C)CCHCHCHCH]* + CH*", "times": "2", "values": "as above"}, {"step": "cyclo[C(C)CCHCHCHCH]* → CCHCHCHCHCC*", "times": "2", "values": "as above"}, {"step": "CCHCHCHCHCC* → CCHCHCCHCC* + H*", "times": "2", "values": "as above"}, {"step": "CCHCHCCHCC* → CHCCHCC* + CHC*", "times": "2", "values": "as above"}, {"step": "CHCCHCC* → CHCCH* + C2*", "times": "2", "values": "as above"}, {"step": "CHCCH* → CHC* + CH*", "times": "2", "values": "as above"}, {"step": "CHC* → C2* + H*", "times": "4", "values": "as above"}, {"step": "CH* → C* + H*", "times": "4", "rev-vdW-DF2": [-0.01, 1.11, 2.3, 4.2, 5.5], "r²SCAN+rVV10": [-0.03, 1.18, 1.5, 3.5, 4.9], "optB88-vdW": [0.04, 1.17, 1.6, 3.6, 5.0], "RPBE": [0.16, 1.24, 0.9, 3.0, 4.5], "bonds_at_the_saddle": "C–H 1.53 Å", "log10_prefactor": 13.9}, {"step": "2 C* → C2*", "times": "2", "rev-vdW-DF2": [-0.13, 1.65, -4.3, -1.3, 0.9], "r²SCAN+rVV10": [-0.1, 1.72, -5.0, -1.9, 0.4], "optB88-vdW": [-0.21, 1.57, -3.5, -0.6, 1.4], "RPBE": [-0.35, 1.39, -1.5, 1.1, 2.8], "bonds_at_the_saddle": "C–C 2.06 Å", "log10_prefactor": 13.2}, {"step": "2 H* → H2*, with no saddle by assumption", "times": "10", "note": "Many starts of H2* fell apart as they relaxed on the learned potential PET-MAD, so the simulation lets it split and rejoin with no saddle, beside any path that has one. DFT didn't test that.", "reaction_energy_eV": {"rev-vdW-DF2": 1.01, "r²SCAN+rVV10": 1.13, "optB88-vdW": 0.99, "RPBE": 0.95}}, {"step": "H2* → H2(g)", "times": "10", "rev-vdW-DF2": [0.4, 0.4, 10.5, 11.1, 11.6], "r²SCAN+rVV10": [0.49, 0.49, 9.5, 10.3, 10.9], "optB88-vdW": [0.35, 0.35, 11.0, 11.6, 11.9], "RPBE": [0.21, 0.21, 12.6, 12.8, 13.0], "log10_prefactor": 14.7}, {"step": "Mo* → Mo(s)", "values": "as above"}]}, "by_thermodynamics": {"about": "Each reactant's most favourable overall reaction by itself or with the film, whatever its rate, among the calculated solids and this network's gases, by rev-vdW-DF2's free energy at 300 °C.", "Mo(PhEt)2": {"reaction": "31 Mo(s) + Mo(PhEt)2(g) → 16 Mo2C(s) + 10 H2(g)", "electronic energy, and free energy at 200, 300 and 400 °C with each gas at 1 bar, in eV": {"rev-vdW-DF2": [-8.81, -16.41, -17.45, -18.54], "r²SCAN+rVV10": [-7.02, -14.62, -15.66, -16.75], "optB88-vdW": [-8.04, -15.63, -16.67, -17.76], "RPBE": [-4.61, -12.21, -13.25, -14.34]}, "agreement": "The functionals agree on the sign at 300 °C, where they differ by up to 4.20 eV, or 27% of its mean size."}, "CH3CH(CH3)OH": {"reaction": "13/2 Mo(s) + CH3CH(CH3)OH(g) → 3 Mo2C(s) + 1/2 MoO2(s) + 4 H2(g)", "electronic energy, and free energy at 200, 300 and 400 °C with each gas at 1 bar, in eV": {"rev-vdW-DF2": [-1.43, -3.79, -4.09, -4.41], "r²SCAN+rVV10": [-0.98, -3.34, -3.64, -3.96], "optB88-vdW": [-1.47, -3.83, -4.13, -4.45], "RPBE": [-0.16, -2.52, -2.82, -3.14]}, "agreement": "The functionals agree on the sign at 300 °C, where they differ by up to 1.31 eV, or 36% of its mean size."}}, "decomposition_in_the_gas": {"method": "Single points in Gaussian bases in our DFT code, on PBE0-D3(BJ) structures, for the single steps that a search with the learned potential OrbMol-v2 found likeliest. Saddles have transition-state theory's rates, and bonds that break without one a ceiling, from rejoining at every collision. The rates are for 10 Pa of the vapour in 100 Pa of N2, and are forward ones alone, so less is lost where the products rejoin. Surfaces, chains and routes of several steps aren't counted, and can be far faster. Against 5 measured rates of silanes' and aluminium alkyls' eliminations at high pressure, the rates were off by a mean factor of 18.1 in ωB97M-V, 19.8 in PBE0-D3(BJ) and 86.0 in r²SCAN-D4. As free-energy barriers, in ωB97M-V, 8 differences between them of over 0.2 eV (0.68 on average) were 29% off, and 100% had the right sign. So ωB97M-V missed our pass mark (tenfold, with differences under 50% off and 85% right in sign). No transition metal's rate was checked, nor the slowing at low pressure. These rates aren't in the simulation.", "Mo(PhEt)2": {"fastest_at_400_°C": "Mo(PhEt)2 → Mo(cyclo[C(CH2)CHCHCHCHCH])(PhEt) + CH3", "log10 of a ceiling on the calculated channels' forward rate per second at 200, 300 and 400 °C": {"ωB97M-V": [-14.9, -8.8, -4.5], "PBE0-D3(BJ)": [-14.3, -8.4, -4.2], "r²SCAN-D4": [-11.4, -6.0, -2.1], "ωB97M(2)": [-17.5, -11.0, -6.4]}}, "CH3CH(CH3)OH": {"fastest_at_400_°C": "CH3CH(CH3)OH → CH3CHCH2 + H2O", "log10 of the calculated channels' forward rate per second at 200, 300 and 400 °C": {"ωB97M-V": [-16.1, -10.9, -7.3], "PBE0-D3(BJ)": [-15.7, -10.5, -6.9], "r²SCAN-D4": [-14.0, -9.2, -5.6], "ωB97M(2)": [-16.6, -11.3, -7.6], "CCSD(T)": [-16.9, -11.6, -7.8]}}}}, "simulated_growth": {"about": "Simulated every 25 °C. Growth is the metal's atoms a nm² in the last cycle, and counts from 0.15. It's unlimited, as in chemical vapour deposition, if it's over 30 or if a dose of the precursor by itself still deposits over a quarter as much after 200 to 1,900 s of it, on the shared steps, which lack any traps or routes that this cycle's add. That deposit may then still be changing, by tenfold or more. What one reactant deposits otherwise is named at about that share, and etching is a net loss of the metal. Such rates assume an endless supply of gas. Self-limited growth needn't be saturated, since the cycle may clear the residues that stop a reactant by itself. A window is where growth is self-limited, the metal's share of the deposit is within 9 at.% of the film's, the precursor doesn't go on depositing with its residues, and no foreign solid is named. One is named only if it's favoured at the end of every dose (in unlimited growth, of the precursor's), among the elements and the incomplete set of compounds, nearly all binary, that were calculated. The face also has to hold over one atom a nm² of each of its foreign elements, even if only in whole ligands, so a solid may be favoured within a window too. Of several, the one that gains most for each of its atoms is named, though another may be more stable. All four functionals put every checked deposition from a halide, a carbonyl or RuO4 too far uphill, by about half of its enthalpy's mean size, so a lack of growth, or etching, may be false even where they agree.", "doubt": "The precursor's carbon has no sink in the model's main runs, so any that stays shuts the face, and limits the growth by assumption. A lack of deposition by the precursor alone, or a window's upper end, is therefore no sign that it's stable. In the other limit, if its carbon can also become graphite with no barrier, which may be too easy, the precursor alone first goes on depositing at 200 °C in rev-vdW-DF2. Only bare C atoms and chains become graphite, so any other fragments can jam the face, and delay that by over 100 K.", "rev-vdW-DF2": {"outcomes": {"50 to 125 °C": "no growth of Mo, with solid MoC favoured", "150 to 625 °C": "no growth of Mo, with solid C favoured", "650 °C": "no growth of Mo, with solid C favoured; the precursor by itself deposits more if its residues can form MoC"}, "°C": [100, 150, 200, 250, 300, 350, 400], "Mo in a cycle": [0, 0, 0, 0, 0, 0, 0], "Mo from the precursor alone, with no sink for its carbon": [0, 0, 0, 0, 0, 0, 0], "Mo from the precursor alone, if its residues can form solids, and its carbon graphite, with no barrier": [0, 0, 0.9, 5.1, 77, 740, 2900], "C left in broken ligands by its first dose": [19, 19, 19, 18, 14, 14, 14], "at_400_°C_where_the_cycles_give_no_growth": {"left_on_each_nm2": {"C2*": 6.7, "C*": 0.86}}}, "r²SCAN+rVV10": {"outcomes": {"50 °C": "no growth of Mo, with solid MoC favoured", "75 °C": "no growth of Mo, with solid C favoured", "100 to 150 °C": "no growth of Mo, with solid MoC favoured", "175 to 650 °C": "no growth of Mo, with solid C favoured"}, "°C": [100, 150, 200, 250, 300, 350, 400], "Mo in a cycle": [0, 0, 0, 0, 0, 0, 0], "Mo from the precursor alone, with no sink for its carbon": [0, 0, 0, 0, 0, 0, 0], "Mo from the precursor alone, if its residues can form solids, and its carbon graphite, with no barrier": [0, 0, 0.012, 1.3, 8.1, 100, 700], "C left in broken ligands by its first dose": [20, 20, 20, 20, 18, 14, 14], "at_400_°C_where_the_cycles_give_no_growth": {"left_on_each_nm2": {"C2*": 6.9, "C*": 0.4}}}, "optB88-vdW": {"outcomes": {"50 to 600 °C": "no growth of Mo, with solid C favoured", "625 to 650 °C": "no growth of Mo, with solid C favoured; the precursor by itself deposits more if its residues can form MoC"}, "°C": [100, 150, 200, 250, 300, 350, 400], "Mo in a cycle": [0, 0, 0, 0, 0, 0, 0], "Mo from the precursor alone, with no sink for its carbon": [0, 0, 0, 0, 0, 0, 0], "Mo from the precursor alone, if its residues can form solids, and its carbon graphite, with no barrier": [0, 0, 1.1, 6.1, 95, 870, 2900], "C left in broken ligands by its first dose": [19, 19, 19, 16, 14, 14, 14], "at_400_°C_where_the_cycles_give_no_growth": {"left_on_each_nm2": {"C2*": 6.2, "C*": 1.5}, "most_limiting_step": "The face is still slowly filling with C, of which the doses remove less than they bring."}}, "RPBE": {"outcomes": {"50 to 650 °C": "no growth of Mo, with solid Mo2C favoured"}, "°C": [100, 150, 200, 250, 300, 350, 400], "Mo in a cycle": [0, 0, 0, 0, 0, 0, 0], "Mo from the precursor alone, with no sink for its carbon": [0, 0, 0, 0, 0, 0, 0], "Mo from the precursor alone, if its residues can form solids, and its carbon graphite, with no barrier": [0, 0, 0, 0, 0, 0, 0], "C left in broken ligands by its first dose": [0, 0, 0, 0, 0, 0, 0], "at_400_°C_where_the_cycles_give_no_growth": {"left_on_each_nm2": {"C2*": 3.5, "O*": 2.4, "C*": 0.28}, "most_limiting_step": "Mo(PhEt)2* → Mo(cyclo[C(CHCH3)CHCHCHCHCH])(PhEt)* + H*, in the dose and purge of Mo(PhEt)2. Its barrier on the bare face is 0.46 eV. Made ten times faster both ways, it raises the growth a few cycles later from 9.2e-05 to 0.00088, the most of 2 tried that pile up no residue. Over the last 20 of 200 more cycles the mean growth is 0.00088 with that haste, and 9.2e-05 without."}}, "rev-vdW-DF2, if every adsorbate crowds every other": {"50 to 125 °C": "no growth of Mo, with solid MoC favoured", "150 to 400 °C": "no growth of Mo, with solid C favoured", "425 to 575 °C": "no growth of Mo, with solid MoC favoured", "600 to 650 °C": "no growth of Mo, with solid MoC favoured; the precursor by itself deposits more if its residues can form MoC"}}, "one_simulated_cycle": {"about": "Cycle 100 of rev-vdW-DF2's simulation at 400 °C, on each nm². Only the largest amounts are given.", "doses": [{"dose": "Mo(PhEt)2", "gases_given_off_less_taken_up": {}, "left_after_its_purge": {"C2*": 6.7, "C*": 0.86}}, {"dose": "CH3CH(CH3)OH", "gases_given_off_less_taken_up": {"CH3CH(CH3)OH(g)": -0.023, "H2(g)": 0.023, "CH3C(CH3)O(g)": 0.023}, "left_after_its_purge": {"C2*": 6.7, "C*": 0.86}}]}, "simulated_window_up_to_400_°C": {"rev-vdW-DF2": "none", "r²SCAN+rVV10": "none", "optB88-vdW": "none", "RPBE": "none", "agreement": "No functional has one.", "rev-vdW-DF2, if every adsorbate crowds every other": "none"}}